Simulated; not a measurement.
{"formula": "Sc2CoNi3Si4", "space_group": "P-4m2", "property": "magnetic ground state among collinear orders", "method": {"name": "r²SCAN", "program": "dft", "known_error": "On metals of V to Ni other than oxides and halides in our tests, it told rightly whether a magnet has a net moment or is an antiferromagnet in 82 of 96, made strong magnets' net moments 14% too large on average, and gave moments to 13 of 22 that have no magnetic order. Its competing phases and elements may have used any of our builds. Put on one zero, their energies agreed within 0.13 meV per atom in nine of ten, but about one magnetic run in fifty ended in another state."}, "notes": ["The moments are spins alone, and a site's is that within a sphere whose radius is about 0.4 of its atom's shortest bond.", "r²SCAN puts the magnetic metals Cr, Fe and Co too low in energy beside many of their compounds, so one that has been made can seem unstable, most of all where that element is among its competing phases.", "Plain r²SCAN's moments in the antiferromagnetic metals that we tested were about right where the measured ones are large, but 1 to 2 μB too high where those are about 2 μB or less. Plain r²SCAN also gives moments, small or large, to many metals that have no magnetic order."], "caution": "Some of these results are doubtful; see the notes after them.", "structure": {"cell": {"a": 3.781, "c": 9.487}, "sites": [["Sc", "2g", 0, 0.5, 0.2493], ["Co", "1a", 0, 0, 0], ["Ni", "1b", 0.5, 0.5, 0], ["Ni", "2g", 0, 0.5, 0.6322], ["Si", "1c", 0.5, 0.5, 0.5], ["Si", "1d", 0, 0, 0.5], ["Si", "2g", 0, 0.5, 0.8674]], "relaxed_in": "r²SCAN", "starting_structure": "a calculated one from the Alexandria database"}, "values": {"magnetic_order": "antiferromagnetic", "kind_of_order_is_decided_in_this_method": true, "net_moment_μB_per_formula_unit": 0.0, "site_moments_μB": {"Co": [0.85, -0.85]}, "list_of_orders": [{"order": "the ground state's order (spins opposed in all of the Co–Co pairs at 3.77 Å and none at 9.53 Å)", "energy_meV_per_magnetic_atom": -17.1}, {"order": "spins opposed in all of the Co–Co pairs at 3.77 Å and all at 9.53 Å", "energy_meV_per_magnetic_atom": -13.9}, {"order": "spins opposed in none of the Co–Co pairs at 3.77 Å and all at 9.53 Å (0.6 μB on Co)", "energy_meV_per_magnetic_atom": -1.6}, {"order": "parallel spins (0.6 μB on Co)", "energy_meV_per_magnetic_atom": 0}]}, "ground_state": {"method": "r²SCAN", "program": "dft", "energy_above_hull_meV_per_atom": 4}, "notes_on_the_results": {"notes": ["By their coarse meshes of k-points, the list's energies can be several meV off.", "Spins are opposed in all of the Co–Co pairs at 3.78 Å and in none at 5.35 Å. The spins form alternating (110) layers, 2.7 Å apart.", "This is the lowest state found from seven collinear starts. The list's distances and energies, per Co, are from rougher runs with fewer k-points, on the structure relaxed from parallel spins. With the two compared states relaxed and with the full k-points, this state lies 11.2 meV per Co below parallel spins. The list leaves out the state without moments, which lies at +18.6."]}}